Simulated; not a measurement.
{"formula": "CuBe2GaS4", "space_group": "I-42m", "property": "lattice thermal conductivity", "of": {"temperature_K": 600}, "method": {"name": "the phonons' Boltzmann equation with three-phonon, four-phonon and isotope scattering, and wave-like tunnelling between branches, on forces from r²SCAN", "program": "The DFT code, phono3py 4.13 and FourPhonon 1.3, with our own scripts for the force constants", "known_error": "In our test of r²SCAN near 300 K on 44 crystals that are bonded in three dimensions, it lay typically 13% above single crystals' measured values and 50% above polycrystals', and one in ten was off by a factor of 2."}, "notes": ["The crystal is taken as perfectly ordered, and any mixing of its elements on one kind of site, as in a solid solution, would usually lower the conductivity, and greatly if their masses differ widely.", "The conductivity is a mean over directions, for the perfect lattice as it is at 0 K, whether or not that survives to this temperature.", "The force constants were fitted to the forces in 140 randomly displaced supercells, with Born charges found by perturbation theory with r²SCAN.", "The strongest bonds set the cubic forces' share, which says little of a loosely held atom.", "The carriers' medians are weighted by the heat that each mode carries, and that of the free path needn't be the product of the other two. These medians follow whichever modes still carry the heat, so more scattering can raise them.", "Branches are counted from the lowest at each wavevector.", "The phonons' mesh has 1,210 wavevectors, and a listed mode's share of the heat is that of all its equivalent wavevectors together. The modes nearest Γ also stand for the longer waves that the mesh misses, so their shares, and those of the lowest frequencies, depend on the mesh. The four-phonon rates are sampled at random, so the lifetime and share of a mode that is scattered mostly that way can be far off.", "Tunnelling between branches is in the conductivity, and is left out of the shares of the heat and of the medians.", "The grains' walls are taken to scatter every phonon. The values by axis within one grain have the bulk crystal's tunnelling.", "Wavevectors q are in the reciprocal axes of the conventional cell.", "The remaining notes are on the crystal's structure and ground state.", "r²SCAN puts Cu's and Ag's filled d levels too high, so such a compound's gap is typically 0.6 to 1.1 eV too narrow, and can close."], "values": {"conductivity_W_per_m_K": 8.4, "conductivity_by_axis_W_per_m_K": {"a": 8.9, "b": 8.9, "c": 7.2}, "isotopically_pure_conductivity_W_per_m_K": 8.4, "conductivity_in_100_nm_grains_W_per_m_K": 4.9, "conductivity_by_axis_within_one_100_nm_grain_W_per_m_K": {"a": 5.6, "b": 5.6, "c": 3.4}, "frequency_below_which_heat_is_carried_in_100_nm_grains_cm-1": {"50%": 83, "90%": 218}, "percent_of_heat_by_the_lowest_three_branches_in_100_nm_grains": 66, "lattice_thermal_diffusivity_mm2_per_s": 3.5, "isochoric_heat_capacity_MJ_per_m3_K": 2.39, "heat_carriers": {"median_free_path_nm": 66, "median_speed_km_per_s": 3.2, "median_lifetime_ps": 21, "percent_of_heat_capacity_that_carries_half_the_heat": 0.71}, "frequency_below_which_heat_is_carried_cm-1": {"50%": 59, "90%": 192}, "percent_of_heat_by_frequency_cm-1": {"0 to 25": 3, "25 to 50": 33, "50 to 75": 27, "75 to 100": 15, "100 to 125": 2, "125 to 150": 1, "150 to 175": 4, "175 to 200": 4, "200 to 225": 4, "over 225": 5}, "percent_of_heat_by_branch": {"1": 38, "2": 23, "3": 19, "4": 1, "5": 1, "6": 1, "7 to 24": 18}, "modes_that_carry_the_most_heat": [{"branch": 1, "at": "q = (1/11, 0, 1/5)", "equivalent_wavevectors": 8, "frequency_cm-1": 28, "speed_km_per_s": 3.1, "lifetime_ps": 160, "percent_of_heat": 6.3}, {"branch": 3, "at": "q = (1/11, 0, 0)", "equivalent_wavevectors": 4, "frequency_cm-1": 37, "speed_km_per_s": 6.0, "lifetime_ps": 52, "percent_of_heat": 4.3}, {"branch": 3, "at": "q = (1/11, 0, 1/5)", "equivalent_wavevectors": 8, "frequency_cm-1": 60, "speed_km_per_s": 6.2, "lifetime_ps": 23, "percent_of_heat": 3.7}, {"branch": 1, "at": "q = (1/11, 1/11, 0)", "equivalent_wavevectors": 4, "frequency_cm-1": 26, "speed_km_per_s": 3.0, "lifetime_ps": 160, "percent_of_heat": 2.9}, {"branch": 1, "at": "q = (1/11, 0, 0)", "equivalent_wavevectors": 4, "frequency_cm-1": 24, "speed_km_per_s": 4.1, "lifetime_ps": 73, "percent_of_heat": 2.8}, {"branch": 3, "at": "q = (0, 0, 1/5)", "equivalent_wavevectors": 2, "frequency_cm-1": 42, "speed_km_per_s": 6.3, "lifetime_ps": 44, "percent_of_heat": 2.2}, {"branch": 2, "at": "q = (1/11, 0, 0)", "equivalent_wavevectors": 4, "frequency_cm-1": 26, "speed_km_per_s": 4.1, "lifetime_ps": 58, "percent_of_heat": 2.2}, {"branch": 3, "at": "q = (1/11, 1/11, 0)", "equivalent_wavevectors": 4, "frequency_cm-1": 56, "speed_km_per_s": 6.1, "lifetime_ps": 28, "percent_of_heat": 2.0}], "heat_capacity_weighted_anharmonic_linewidth_percent_of_frequency": 2.0, "cubic_forces_at_classical_thermal_displacements_percent_of_harmonic": 24, "four_phonon_percent_of_heat_carrying_phonons_scattering": 18, "tunnelling_percent_of_conductivity": 3}, "structure": {"cell": {"a": 5.076, "c": 10.202}, "sites": [["Cu", "2a", 0, 0, 0], ["Be", "4d", 0, 0.5, 0.25], ["Ga", "2b", 0, 0, 0.5], ["S", "8i", 0.2495, 0.2495, 0.1363]], "relaxed_in": "r²SCAN", "starting_structure": "a calculated one, made by putting other elements into a structure from the Materials Project or the Crystallography Open Database and relaxing it with the learned potential PET-OMat"}, "ground_state": {"method": "r²SCAN", "program": "dft", "energy_above_hull_meV_per_atom": 27, "magnetic_order": "none"}, "notes_on_the_results": {"notes": ["The conductivity would be 25% higher without four-phonon scattering, and 1% lower in the relaxation-time approximation.", "Our own correction for the longest sound waves, which phono3py's mesh samples poorly, gives 13% of the conductivity.", "Tunnelling isn't calculated again for the mean values without four-phonon scattering, with one isotope of each element and in grains, but is held at 0.23 W/(m K).", "By the fitted force constants, the lowest optical mode at Γ is 126 cm⁻¹, moving the atoms mostly along c, with 56% of its kinetic energy on Cu, 32% on Ga and 11% on S; and the lowest mode of the waves that double the cell, at q = (1/2, 1/2, 0), is 86 cm⁻¹, moving the atoms mostly perpendicular to c, with 57% of its kinetic energy on Cu, 22% on Ga and 20% on S.", "A separate calculation of its harmonic spectrum, by frozen waves, found no imaginary mode at its own wavevectors."]}, "run_times": {"this_property": ["Drawing of randomly displaced supercells: 2 s on 4 vCPUs (AMD EPYC).", "r²SCAN single point, 64 runs: from 7 s (24 atoms, 32 k-points) to 16 s (40 atoms, 16 k-points) on 16 vCPUs (AMD EPYC), summing to 11 min.", "r²SCAN single point, 80 runs: from 11 s (24 atoms, 16 k-points) to 26 s (40 atoms, 9 k-points) on 4 vCPUs (AMD EPYC), summing to 24 min.", "r²SCAN DFPT permittivity and Born charges with their ground state (8 atoms, 128 k-points, further k-points of its own for the field's response): 21 s on 4 vCPUs (AMD EPYC).", "phono3py and FourPhonon, phonon Boltzmann transport with three-phonon scattering and randomly sampled four-phonon processes, after a fit of force constants to given forces (8 atoms, 1,210 three-phonon q-points): 2.7 min on 16 vCPUs (Intel Xeon).", "Together these used 5.2 vCPU-hours."]}}